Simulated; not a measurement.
{"formula": "LaGaO3", "space_group": "Pnma", "property": "the gap and the moments in a hybrid functional", "method": {"name": "a hybrid functional, starting from the crystal as relaxed in r²SCAN", "program": "dft", "settings": {"hybrid": "r2SCAN0"}, "run_in": "r²SCAN0", "as_run": ["The DFT code calculated the crystal as relaxed in r²SCAN, with no atom moved, in r²SCAN0, which has 25% exact exchange at every range, with the rest of exchange and correlation from r²SCAN."], "in_general": "Bands and any moments are made self-consistent in the hybrid from the ground state's magnetic order, with atoms held and without spin–orbit coupling. The less a crystal screens, the more exact exchange it needs. In our tests against 125 nonmagnetic solids' measured gaps, HSE06 was mostly nearer where PBE0 gave under 5 eV, which averaged 0.5 too wide. PBE0 was nearer above. Beyond 6.5 eV both fell short. The DFT code gives the levels and the moments, and our own scripts find the band edges among them."}, "notes": ["The DFT code calculated the crystal as relaxed in r²SCAN, with no atom moved, in r²SCAN0, which has 25% exact exchange at every range, with the rest of exchange and correlation from r²SCAN."], "values": {"band_gap_by_r²SCAN0_in_eV": 6.68}, "structure": {"cell": {"a": 5.501, "b": 7.782, "c": 5.522}, "sites": [["La", "4c", 0.0203, 0.25, 0.4947], ["Ga", "4a", 0, 0, 0], ["O", "4c", -0.0086, 0.25, 0.9307], ["O", "8d", 0.2261, 0.5371, 0.7267]], "relaxed_in": "r²SCAN", "starting_structure": "a measured one from the Crystallography Open Database"}, "notes_on_the_results": {"notes": ["Band gap (r²SCAN0): 6.68 eV, indirect, from the zone-boundary point k = (0.5, 0, 0.5) to Γ. The least direct gap is 6.76 eV, at Γ. r²SCAN's own gap is 4.39 eV, and its least direct gap is 4.51 eV. Here k is in the reciprocal axes of the conventional cell."]}, "run_times": {"this_calculation": ["r²SCAN0 single point with band energies (20 atoms, 24 k-points, bands at 5 k-points): 3.4 min on 16 vCPUs (Intel Xeon)."]}}